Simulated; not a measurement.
{"material": "amorphous SiO₂/largely crystalline HfO₂ with an oxide layer of 75% Ga and 25% Sc", "family": "dipole layers between amorphous silica and largely crystalline hafnia", "design": {"dopant": "Sc", "codopant": "Ga", "share": 75}, "added_cations_1e14_per_cm2": {"Ga": 5.44, "Sc": 1.81}, "method": "Learned potentials made this structure. NEP89 quenched the two films, and PET-MAD relaxed them, and then, with every mass set to 25 u, melted the middle of the stack at 5000 K, held it at 3200 K for 4.5 ps, cooled it to 1400 K in 9 ps and then to 100 K, and relaxed it. r²SCAN at 500 eV (PAW, Γ point, dipole correction) then relaxed it for up to 12 steps, towards 0.12 eV/Å. Atoms tagged 0 stayed where the potentials put them, and those tagged 2 moved as one body. The undoped stacks' and crystalline oxides' values were calculated beforehand in the DFT code, with the same PAW files. A threshold shift is the vacuum step of a blank, which is the same stack with a layer of HfO₂, less this stack's.", "check_against_measurements": "This method missed its check: for six elements, differences between mean shifts were 0.32 V off, where 0.25 was allowed and predicting no change gives 0.44. That supports a large change's direction, and not its size. The other quantities are unchecked. No measured shift was compared for Ga. Measured with Sc alone, in other stacks: −0.05 V for a whole film of its oxide, with fixed charge taken out (Adachi et al., ECS Transactions 11(4), 157, 2007).", "limits": "There is no silicon channel, gate metal or fixed charge, and the layer was put at the interface by hand. The potentials have no explicit long-range electrostatics. PET-MAD's energies favour large dipoles more than r²SCAN's do, so it probably exaggerates differences between layers. The slab's free faces can set its gap. The melt's height is fixed by an assumed volume for each oxide, which the added thickness mostly repeats.", "note": "This is one small glass. Its step scatters from glass to glass by 0.6 to 1.2 V, depending on the layer, so only the mean of many is a prediction. A state's shares are as the DFT code divides it among the atoms, and another division would give other shares.", "zero_of_the_shifts": "The blank only adds HfO₂ to HfO₂, which should shift nothing, yet its vacuum step lies 0.26 ± 0.05 V from that of the stack with no layer, for an unknown cause. So the zero of these shifts is unsure by about that much, and those from the blank were mostly more negative than the measured ones.", "threshold_shift_of_all_cells_V": {"mean": 0.043, "standard_error": 0.068, "cells": 127, "mean_from_the_stack_with_no_layer": 0.308}, "r2SCAN": {"vacuum_step_hafnia_less_silica_eV": -1.022, "slab_gap_eV": 3.49, "highest_filled_state_shares": {"O": 0.95, "Si": 0.0, "Hf": 0.04, "Ga": 0.01, "Sc": 0.01}, "lowest_empty_state_shares": {"O": 0.54, "Si": 0.07, "Hf": 0.02, "Ga": 0.35, "Sc": 0.02}, "threshold_shift_V": -0.367, "largest_force_left_eV_per_angstrom": 0.112, "dopants": {"Ga": {"effective_coordination_number": 3.76, "oxygen_bond_angstrom": 1.85, "share_of_its_oxygens_on_Si": 0.29, "share_of_its_oxygens_on_Hf": 0.57}, "Sc": {"effective_coordination_number": 4.28, "oxygen_bond_angstrom": 2.049, "share_of_its_oxygens_on_Si": 0.12, "share_of_its_oxygens_on_Hf": 0.62}}, "Si_O_Si_bridges": 45, "oxygens_on_one_Si": 6, "O_O_bonds": 0}, "structure_from_the_learned_potentials": {"cell_angstrom": [10.5, 10.5, 28.0], "elements": "O O O Si O O Si Si O O O O O O Si O O Si Si O O O Si O O Si Si Si Si O O O Si Si O O O O O O O O O Si O Si O O O O O O Si Si Si O Si O Si O Si O O Si O Si Si O O O O O O O Hf O O O Hf O O O Hf O O O O Hf Hf Hf O Hf Hf Hf O Hf Hf O Hf O Hf Hf O O O Hf Hf O O O O O Hf O O O Hf O O O Hf Hf O Hf O Hf Hf O O O O O O O O O Hf O O O O O O O Ga O O O Ga O Ga O O O O Ga Ga O O Ga Sc O Sc O", "tags": "00101011101100111000011000001111010101111000110011001100011111110000110021212221121112122211212111211121221221111212221222212111111222112222121211111111111111111111", "positions_angstrom": [[1.993, 1.491, 8.623], [4.124, 2.274, 7.226], [0.542, 0.199, 11.268], [9.264, 4.665, 5.701], [8.698, 8.984, 9.781], [5.684, 2.677, 5.194], [4.894, 10.188, 9.259], [3.964, 5.016, 11.836], [8.056, 0.939, 10.078], [8.797, 4.752, 7.256], [7.405, 8.197, 11.916], [0.963, 5.658, 9.34], [2.145, 7.383, 7.686], [10.11, 0.345, 8.378], [6.534, 5.422, 10.223], [10.057, 8.385, 12.322], [3.559, 3.243, 9.592], [0.971, 0.713, 7.615], [4.201, 2.12, 5.62], [4.209, 0.537, 5.258], [8.827, 8.846, 5.711], [4.287, 3.4, 11.944], [8.676, 10.402, 8.978], [0.707, 1.694, 6.332], [6.186, 9.282, 5.691], [2.077, 8.446, 6.453], [9.853, 7.606, 6.021], [4.667, 9.713, 6.079], [4.064, 2.228, 10.792], [4.571, 9.307, 12.388], [7.492, 4.686, 11.331], [6.548, 4.522, 8.871], [0.854, 7.152, 8.65], [8.922, 3.942, 11.058], [7.365, 2.613, 7.325], [5.033, 5.637, 10.783], [4.688, 10.034, 7.667], [3.528, 9.621, 9.945], [2.153, 8.928, 12.084], [0.801, 8.246, 9.907], [3.143, 1.09, 11.638], [10.065, 7.369, 7.647], [2.804, 2.816, 5.047], [7.881, 3.848, 8.243], [5.043, 1.205, 9.929], [8.073, 1.237, 11.698], [1.689, 9.894, 7.058], [1.978, 3.761, 7.324], [1.229, 3.149, 10.821], [7.121, 6.84, 9.739], [3.549, 8.567, 5.778], [7.71, 10.076, 7.714], [3.351, 9.931, 11.518], [1.085, 4.766, 10.727], [2.926, 2.761, 8.193], [8.186, 3.61, 5.028], [1.425, 3.113, 5.939], [6.094, 9.264, 9.802], [8.57, 8.871, 12.847], [8.579, 10.452, 12.515], [7.305, 8.327, 10.311], [9.176, 2.508, 11.86], [6.72, 1.757, 12.382], [0.638, 9.072, 11.323], [9.304, 6.249, 5.285], [7.235, 2.443, 5.703], [7.643, 9.903, 6.104], [7.726, 0.898, 5.412], [8.887, 3.534, 9.478], [2.418, 5.366, 11.471], [0.268, 4.088, 5.368], [0.856, 7.983, 5.47], [8.352, 4.804, 22.919], [6.334, 6.718, 16.324], [1.808, 3.051, 22.543], [4.071, 9.864, 17.266], [8.35, 1.304, 22.915], [0.336, 10.052, 21.158], [9.723, 8.301, 21.444], [4.268, 1.33, 19.117], [4.296, 7.94, 19.351], [0.334, 3.053, 21.156], [2.749, 10.377, 18.799], [1.948, 4.87, 15.369], [4.367, 5.106, 19.327], [3.059, 10.059, 20.96], [9.453, 1.814, 19.218], [1.809, 10.052, 22.545], [1.809, 6.55, 22.539], [7.059, 6.551, 22.547], [1.647, 10.029, 16.973], [0.552, 3.075, 18.797], [4.475, 8.304, 21.442], [7.949, 9.533, 18.698], [3.103, 8.304, 22.911], [5.558, 0.732, 17.188], [5.435, 6.599, 18.323], [9.54, 8.324, 19.38], [7.056, 3.051, 22.544], [0.451, 2.82, 16.716], [3.883, 3.315, 18.248], [7.599, 2.804, 19.008], [0.66, 1.302, 22.971], [3.374, 6.953, 17.235], [3.103, 4.801, 22.91], [9.722, 1.302, 21.444], [6.929, 4.547, 16.438], [5.912, 8.305, 22.972], [5.585, 3.05, 21.154], [8.223, 2.922, 17.111], [7.069, 5.067, 18.62], [9.633, 4.592, 19.353], [9.424, 1.532, 16.421], [3.061, 6.553, 20.956], [8.873, 5.42, 16.617], [5.587, 6.553, 21.157], [4.47, 1.301, 21.444], [0.662, 4.804, 22.969], [6.831, 9.627, 16.934], [8.31, 10.052, 20.96], [7.058, 10.052, 22.544], [9.721, 4.802, 21.444], [8.353, 8.302, 22.917], [2.411, 6.573, 18.994], [0.662, 8.299, 22.97], [0.24, 8.664, 17.577], [8.739, 6.361, 18.604], [6.996, 0.85, 18.827], [5.858, 2.859, 17.791], [8.587, 1.488, 14.75], [3.208, 2.525, 16.588], [8.309, 6.552, 20.961], [0.337, 6.551, 21.15], [5.911, 4.802, 22.968], [5.759, 1.216, 15.362], [2.045, 4.461, 18.6], [4.474, 4.802, 21.44], [5.909, 1.301, 22.97], [3.056, 3.047, 20.957], [3.102, 1.303, 22.919], [7.029, 7.714, 18.913], [8.307, 3.055, 20.96], [8.852, 7.883, 17.102], [5.589, 10.053, 21.151], [6.881, 2.068, 14.213], [0.452, 6.512, 18.09], [1.034, 7.743, 15.906], [8.254, 8.471, 14.353], [1.878, 2.962, 15.39], [1.643, 1.482, 19.041], [3.898, 7.824, 13.133], [4.807, 4.858, 16.825], [3.698, 7.89, 14.896], [1.284, 2.16, 13.864], [10.109, 4.984, 11.434], [7.444, 8.162, 15.93], [0.952, 1.837, 12.101], [6.774, 3.845, 14.677], [4.161, 5.958, 13.203], [2.849, 8.69, 16.311], [3.737, 5.835, 15.491], [9.457, 10.308, 17.467], [0.32, 5.896, 16.178], [1.733, 8.528, 19.036]]}, "structure_after_r2SCAN": {"cell_angstrom": [10.5, 10.5, 28.0], "elements": "O O O Si O O Si Si O O O O O O Si O O Si Si O O O Si O O Si Si Si Si O O O Si Si O O O O O O O O O Si O Si O O O O O O Si Si Si O Si O Si O Si O O Si O Si Si O O O O O O O Hf O O O Hf O O O Hf O O O O Hf Hf Hf O Hf Hf Hf O Hf Hf O Hf O Hf Hf O O O Hf Hf O O O O O Hf O O O Hf O O O Hf Hf O Hf O Hf Hf O O O O O O O O O Hf O O O O O O O Ga O O O Ga O Ga O O O O Ga Ga O O Ga Sc O Sc O", "tags": "00101011101100111000011000001111010101111000110011001100011111110000110021212221121112122211212111211121221221111212221222212111111222112222121211111111111111111111", "positions_angstrom": [[1.993, 1.491, 8.623], [4.124, 2.274, 7.226], [0.476, 0.198, 11.13], [9.264, 4.665, 5.701], [8.688, 8.997, 9.754], [5.684, 2.677, 5.194], [4.879, 10.209, 9.246], [3.932, 5.03, 11.726], [8.026, 0.999, 9.968], [8.797, 4.752, 7.256], [7.387, 8.116, 11.812], [0.894, 5.652, 9.301], [2.145, 7.383, 7.686], [10.11, 0.345, 8.378], [6.489, 5.46, 10.136], [10.02, 8.427, 12.284], [3.549, 3.262, 9.585], [0.971, 0.713, 7.615], [4.201, 2.12, 5.62], [4.209, 0.537, 5.258], [8.827, 8.846, 5.711], [4.295, 3.438, 11.903], [8.674, 10.416, 8.957], [0.707, 1.694, 6.332], [6.186, 9.282, 5.691], [2.077, 8.446, 6.453], [9.853, 7.606, 6.021], [4.667, 9.713, 6.079], [4.086, 2.247, 10.773], [4.558, 9.349, 12.315], [7.442, 4.77, 11.277], [6.526, 4.512, 8.824], [0.854, 7.152, 8.65], [8.856, 3.99, 11.052], [7.365, 2.613, 7.325], [4.976, 5.671, 10.66], [4.688, 10.034, 7.667], [3.502, 9.651, 9.909], [2.121, 8.989, 12.033], [0.798, 8.225, 9.898], [3.134, 1.134, 11.595], [10.065, 7.369, 7.647], [2.804, 2.816, 5.047], [7.881, 3.848, 8.243], [5.028, 1.23, 9.872], [7.958, 1.264, 11.583], [1.689, 9.894, 7.058], [1.978, 3.761, 7.324], [1.115, 3.144, 10.683], [7.072, 6.86, 9.594], [3.549, 8.567, 5.778], [7.71, 10.076, 7.714], [3.328, 9.991, 11.476], [1.016, 4.754, 10.67], [2.926, 2.761, 8.193], [8.186, 3.61, 5.028], [1.425, 3.113, 5.939], [6.08, 9.292, 9.785], [8.499, 8.886, 12.729], [8.464, 10.45, 12.339], [7.282, 8.321, 10.222], [9.043, 2.537, 11.827], [6.542, 1.742, 12.146], [0.605, 9.091, 11.277], [9.304, 6.249, 5.285], [7.235, 2.443, 5.703], [7.643, 9.903, 6.104], [7.726, 0.898, 5.412], [8.877, 3.573, 9.48], [2.371, 5.324, 11.386], [0.268, 4.088, 5.368], [0.856, 7.983, 5.47], [8.033, 4.777, 22.574], [5.984, 6.711, 15.993], [1.489, 3.024, 22.198], [3.702, 9.87, 16.936], [8.031, 1.278, 22.57], [0.018, 10.026, 20.813], [9.404, 8.275, 21.1], [3.941, 1.294, 18.805], [3.97, 7.929, 19.022], [0.016, 3.027, 20.811], [2.396, 10.37, 18.477], [1.625, 4.874, 15.057], [4.048, 5.09, 19.007], [2.74, 10.032, 20.615], [9.123, 1.826, 18.816], [1.49, 10.025, 22.2], [1.49, 6.524, 22.194], [6.74, 6.525, 22.202], [1.269, 10.052, 16.65], [0.24, 3.086, 18.484], [4.156, 8.277, 21.097], [7.6, 9.518, 18.403], [2.784, 8.277, 22.566], [5.209, 0.711, 16.886], [5.102, 6.584, 18.009], [9.208, 8.299, 19.051], [6.736, 3.024, 22.199], [0.119, 2.848, 16.413], [3.564, 3.294, 17.976], [7.247, 2.802, 18.675], [0.341, 1.276, 22.626], [3.035, 6.941, 16.937], [2.784, 4.774, 22.565], [9.404, 1.275, 21.099], [6.604, 4.544, 16.111], [5.593, 8.279, 22.627], [5.266, 3.024, 20.809], [7.874, 2.92, 16.783], [6.742, 5.04, 18.29], [9.318, 4.579, 19.026], [9.112, 1.518, 16.193], [2.742, 6.527, 20.611], [8.537, 5.397, 16.281], [5.268, 6.527, 20.812], [4.151, 1.274, 21.099], [0.343, 4.778, 22.624], [6.474, 9.603, 16.64], [7.992, 10.026, 20.616], [6.739, 10.025, 22.199], [9.402, 4.776, 21.099], [8.034, 8.275, 22.572], [2.06, 6.562, 18.666], [0.343, 8.273, 22.625], [-0.11, 8.649, 17.251], [8.414, 6.334, 18.281], [6.659, 0.839, 18.52], [5.516, 2.836, 17.478], [8.265, 1.465, 14.528], [2.888, 2.51, 16.332], [7.99, 6.525, 20.616], [0.018, 6.525, 20.805], [5.592, 4.775, 22.624], [5.399, 1.194, 15.053], [1.726, 4.46, 18.277], [4.155, 4.775, 21.095], [5.59, 1.275, 22.625], [2.737, 3.021, 20.612], [2.782, 1.277, 22.575], [6.704, 7.684, 18.578], [7.988, 3.029, 20.615], [8.531, 7.834, 16.792], [5.27, 10.026, 20.806], [6.572, 2.053, 13.984], [0.113, 6.49, 17.737], [0.715, 7.742, 15.581], [8.126, 8.544, 14.224], [1.578, 2.975, 15.153], [1.315, 1.481, 18.746], [3.824, 7.851, 12.96], [4.484, 4.847, 16.531], [3.378, 7.894, 14.656], [1.037, 2.081, 13.681], [10.076, 4.991, 11.452], [7.114, 8.145, 15.66], [0.8, 1.834, 11.926], [6.461, 3.838, 14.352], [4.106, 5.997, 13.063], [2.468, 8.709, 15.995], [3.413, 5.841, 15.23], [9.096, 10.266, 17.179], [-0.038, 5.9, 15.811], [1.392, 8.517, 18.7]]}, "run_times": ["melt and quench of 2 cells with the learned potential PET-MAD, 64 runs (164 atoms): 2,055 to 5,384 s each on 4 vCPUs (AMD EPYC, Intel Xeon).", "r²SCAN relaxation, 128 runs (164 atoms): 103 to 858 s each on 16 vCPUs (AMD EPYC, Intel Xeon).", "HSE06 single point, 4 runs (164 atoms): 388 to 704 s each on 16 vCPUs (AMD EPYC, Intel Xeon)."]}